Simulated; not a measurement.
{"formula": "La2SbN", "space_group": "Pnma", "property": "Bader charges", "method": {"name": "r²SCAN+rVV10, with Bader's analysis of the density", "program": "our DFT code", "known_error": "In our tests on over 100 crystals, our DFT code's and VASP's mean charges of an element differed by 0.01 e in the median, and by about 0.3 e at most, in perchlorates, where our DFT code's match a calculation with all the electrons."}, "notes": ["Sites are numbered by element in the order of the structure's list, and are given only where an element's atoms differ by 0.05 e or more.", "A Bader charge is not an oxidation state: in a salt it's usually smaller, and in an alloy it also counts how the atoms share the space.", "Our own script averages the atoms' charges, and gives any maximum of the density on a bond between two like atoms of a non-metal or metalloid to those atoms.", "The values leave out spin–orbit coupling."], "caution": "The crystal's structure or ground state is in some doubt; see the notes after the results.", "structure": {"cell": {"a": 7.602, "b": 4.402, "c": 13.118}, "sites": [["La", "4c", 0.0946, 0.25, 0.2372], ["La", "4c", 0.1808, 0.25, 0.9614], ["Sb", "4c", 0.126, 0.25, 0.6384], ["N", "4c", 0.4468, 0.25, 0.4099]], "relaxed_in": "r²SCAN+rVV10", "starting_structure": "a calculated one from the Alexandria database"}, "values": {"mean_charges_e": {"La": 1.68, "Sb": -1.64, "N": -1.72}, "charges_of_unlike_sites_e": {"La1": 1.57, "La2": 1.79}, "mean_basin_volumes_Å3": {"La": 23.3, "Sb": 45.5, "N": 17.5}}, "ground_state": {"method": "r²SCAN+rVV10", "program": "our DFT code", "energy_above_hull_meV_per_atom": 53, "magnetic_order": "none"}, "notes_on_the_results": {"notes": ["The remaining notes are on the crystal's structure and ground state.", "The crystal lies 53 meV per atom above another structure of this formula, one built by analogy with a form of La₂BiN, in space group P4/nmm.", "In r²SCAN+rVV10, a gap as narrow as this crystal's is often half the real one, or less."]}, "run_times": {"this_property": ["Our DFT code, r²SCAN+rVV10 single point with Bader charges (16 atoms, 135 k-points): 23 s on 16 vCPUs (Intel Xeon)."]}}